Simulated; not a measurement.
{"formula": "Mg14VZn", "space_group": "Amm2", "property": "orbital make-up of the electronic states", "method": {"name": "r²SCAN, with Löwdin's projections of the states", "program": "our DFT code", "known_error": "In our tests on 61 crystals, our DFT code and VASP agreed within 0.05 eV on a centre and 1 point on a share nine times in ten, but another choice of orbitals often changes a share by 10 to 60% of itself, and typically moves a centre by 0.1 eV, or by 0.3 for an early metal's d and 0.7 for a metal's p."}, "notes": ["Our DFT code projects the states on free atoms' orbitals, made orthogonal by Löwdin's method, and our own script averages over energy, so counts and shares are approximate.", "A shell's centre is the mean energy of the middle 80% of its filled states, over all its element's atoms, and its marks are the means around their 10% and 90% points. Its count includes its share of the bonds, so a formally empty shell has one too.", "In our tests against measurement (in arXiv:1505.05245 and arXiv:2007.11150), r²SCAN put the d states of Zn and Cd 1.6 to 3.2 eV too high.", "Energies are from the Fermi level, and states are counted down to −17 eV. A shell may have gaps between its marks, so its centre is a mean and needn't be a level. Weight in a distant band can pull a mark far out, and the centre too.", "Densities of states are of both spins, and are converged to about 5%, except beside narrow peaks and in dips. Those at the Fermi level are averaged over about 0.1 eV, so beside a steep edge they take in its tail.", "The remaining notes are on the crystal's structure and ground state.", "r²SCAN can give a metal moments that are too large, or that the real one lacks, and can choose the wrong order."], "caution": "Some of these results are doubtful; see the notes after them.", "structure": {"cell": {"a": 10.03, "b": 6.282, "c": 10.824}, "sites": [["Mg", "2a", 0, 0, 0.0008], ["Mg", "2a", 0, 0, 0.5], ["Mg", "4c", 0.2547, 0, 0.1674], ["Mg", "4c", 0.2519, 0, 0.6662], ["Mg", "4d", 0, 0.2495, 0.2524], ["Mg", "4e", 0.5, 0.2469, 0.747], ["Mg", "8f", 0.263, 0.25, 0.4216], ["V", "2b", 0.5, 0, 0.5009], ["Zn", "2b", 0.5, 0, -0.0003]], "relaxed_in": "r²SCAN", "starting_structure": "a calculated one from the Alexandria database"}, "values": {"filled_shells": {"V 3d": {"electrons_per_atom": 4.2, "centre_eV": -1.08, "lower_mark_eV": -2.3, "upper_mark_eV": -0.4}, "Zn 3d": {"electrons_per_atom": 10.0, "centre_eV": -7.31, "lower_mark_eV": -7.4, "upper_mark_eV": -7.2}}, "states_at_the_fermi_level_per_eV_per_atom": 0.33, "mean_states_per_eV_per_atom_in_ranges_from_the_fermi_level": {"−1.5 to 0 eV": 0.49, "−0.3 to 0 eV": 0.36, "0 to 0.3 eV": 0.35, "0 to 1.5 eV": 0.43}, "shares_at_the_fermi_level_percent": {"V 3d": 14, "the rest": 86}, "states_at_the_fermi_level_per_eV_per_atom_of_its_element": {"V 3d": 0.73, "Zn 3d": 0.004}}, "ground_state": {"method": "r²SCAN", "program": "our DFT code", "energy_above_hull_meV_per_atom": 57, "magnetic_order": "antiferromagnetic"}, "notes_on_the_results": {"notes": ["Within 1.5 eV of the Fermi level the density of states, per eV and atom and averaged over about 0.1 eV, is highest (0.57) at −1.25 eV. Within 1.5 eV of the Fermi level it is lowest (0.33) at the Fermi level.", "The rest of the states lies in shells that aren't named, such as most elements' outer s, or in no orbital, as between the atoms. At the Fermi level it is so large that the named shells are a poor description. Most metals' empty p shells aren't projected on, so their neighbours' counts and shares take in part of that weight.", "The remaining notes are on the crystal's structure and ground state.", "A non-collinear magnetic order, of which none was calculated, is likely to be lower.", "In its magnetic order, a distortion shifts atoms by up to 0.01 Å, which is averaged out in the structure that is given."]}, "run_times": {"this_property": ["Our DFT code, r²SCAN single point with density of states (32 atoms, 6×6×6 k-mesh, 11×11×11 k-mesh for the density of states, spin-polarised): 22 min on 16 vCPUs (Intel Xeon)."]}}